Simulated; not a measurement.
{"step": "RuO3(OH)* + H* → RuO3* + H2O*", "face": "RuAl(110)", "about": "Part of a network of reactions for the thermal atomic layer deposition of RuAl on itself. The slab was cut from the crystal at rev-vdW-DF2's lattice (a = 2.993 Å), and is 6.3 Å thick, with its lowest 50% of atoms held and Al and Ru outermost. In rev-vdW-DF2 its surface energy is 42% above that of the lowest face that was tried, (100), at chemical potentials midway between those of the film's equilibria with its two neighbouring solids. In rev-vdW-DF2's tests of this slab with Cl, CO and an adatom, a finer k-mesh than the energies' moved an energy of adsorption by up to 0.007 eV (0.4%), a wider cell (where the site was the same) by 0.01 eV (0.6%), and more held layers by 0.05 eV (2.7%), where the percentages are of those energies' mean size. The clean slab has no moment in rev-vdW-DF2, but r²SCAN+rVV10 has a magnetic state that is 1 meV an atom lower, which isn't used.", "method": "Plane-wave PAW DFT in our DFT code. rev-vdW-DF2 made the structures and vibrations, from starts that learned potentials proposed, and r²SCAN+rVV10, optB88-vdW and RPBE are single points on those structures. optB88-vdW is close kin to rev-vdW-DF2, so their agreement shows little, and RPBE has no dispersion, so it binds large fragments too weakly. A star marks what is adsorbed. Each fragment is alone in its cell on a clean face, where a film that grows is crowded and rough. Energies are electronic, with no zero-point energy unless they say so. The slab is Al32Ru32, with its lowest 32 atoms held, in a cell of 1.01 nm² by 22.5 Å, with a dipole correction. Its k-mesh is 2×2 shifted for structures and 3×3 for energies, which are extrapolated from a Gaussian smearing of 0.2 eV. Each energy had a search for lower electronic states. rev-vdW-DF2's also tested for a magnet, and the other methods have spin only where it found one. Wavenumbers are with the slab held still, so by the reduced mass the stretch of a bond to one of its atoms is too low, by up to about half where that atom is much the lighter. Reactants and products are each at their lowest found, and apart, from runs that aren't among those timed here. Atoms count as bonded within 1.22 times the sum of their covalent radii plus 0.1 Å, and hollows of different stacking aren't told apart.", "search": "The learned potential PET-MAD began 36 scans and 80 guesses with the bonds half made, and refined the lowest. Another learned potential climbed from 32 copies of the lowest tops. DFT tried 2 of the lowest paths, and a lower one may exist. Moves between sites and conformers are taken to be faster than the step. One calculator jumped between all these structures, which is the likely cause of any warning on its trajectory's energy.", "known_errors": ["Against 15 barriers of small molecules on Ru, Rh, Ir and NiAl, derived from measurements (three are those of functionals that match molecular beams, one of them RPBE), the mean absolute error was 0.41 eV (46% of the mean size) in rev-vdW-DF2, 0.50 (55%) in r²SCAN+rVV10, 0.35 (39%) in optB88-vdW and 0.16 (18%) in RPBE. On average rev-vdW-DF2 put the 7 from the gas 0.56 eV (77%) too low, the 5 splittings on the surface 0.29 eV (31%) too low and the 3 recombinations 0.28 eV (22%) too high. In rev-vdW-DF2, 29 differences between them of over 0.2 eV (0.87 on average) were 58% off, and 86% had the right sign. So rev-vdW-DF2 missed our pass mark (0.2 eV and 25%, with differences under 50% off and 85% right in sign). RPBE met it. Trends between faces are barely tested. No measured case had a halogen, a precursor or a large ligand, or was on Mo or a silicide.", "In all 26 whole reactions that were checked against tabulated enthalpies (of metal halides, carbonyls and RuO₄), all four methods put the way from the gaseous precursor to the film too far uphill, by a mean 1.6 to 1.9 eV a molecule (47% to 57% of the mean size). Their spread doesn't show this error, and how it's shared among the steps is unknown.", "A random 162 steps were searched again on PET-MAD alone, about three times as hard and from another seed. In rev-vdW-DF2 its top was over 0.1 eV lower (about 14% of a typical barrier) in 24, and that much higher in 11. Only 10 of the lower ones were converged saddles that lead to the products, and those were at most 0.5 eV lower.", "As a test of the program alone, VASP made r²SCAN+rVV10 single points on the same structures for 1099 steps of smaller fragments without spin. Its barriers differed from our DFT code's by a mean 0.004 eV (0.6% of their mean size), and by at most 0.03."], "outcome": "The top is a saddle that was converged on DFT's forces, with a negative curvature along its mode. DFT relaxations from its two sides gave the structures before and after it. Those could stop at 0.05 eV/Å, so either may be a shelf and no true minimum. It's the highest point of a path of several stages, not all of which DFT followed.", "top_above_the_reactants_eV": {"rev-vdW-DF2": 1.34, "r²SCAN+rVV10": 1.29, "optB88-vdW": 1.43, "RPBE": 1.3, "range": "0.14 eV, 10% of their mean size (0.14 eV without RPBE)"}, "reaction_energy_eV": {"rev-vdW-DF2": 0.74, "r²SCAN+rVV10": 0.85, "optB88-vdW": 0.82, "RPBE": 0.34, "range": "0.51 eV, 74% of their mean size (0.11 eV without RPBE)", "signs": "agree"}, "rates": {"about": "By transition-state theory, at kT/h over the highest in free energy of the top and the two sides, with no tunnelling, diffusion or count of equivalent paths. Where two fragments meet, a constant is per site, and is to be multiplied by both coverages. The adsorbate's atoms vibrate harmonically on a rigid slab, with imaginary modes and those under 50 cm⁻¹ raised to that, which understates the entropy of what is loosely bound.", "°C": [200, 300, 400], "forward": {"rev-vdW-DF2_zero_point_change_to_the_top_eV": -0.03, "rev-vdW-DF2_prefactor_over_the_top_at_300_°C_per_s": "1.8e+12", "log10_rate_constant_per_s": {"rev-vdW-DF2": [-1.7, 0.8, 2.5], "r²SCAN+rVV10": [-1.2, 1.2, 2.8], "optB88-vdW": [-2.6, 0.0, 1.8], "RPBE": [-1.3, 1.0, 2.7], "range": [1.4, 1.2, 1.0], "range_without_RPBE": [1.4, 1.2, 1.0]}}, "backward": {"rev-vdW-DF2_zero_point_change_to_the_top_eV": -0.15, "rev-vdW-DF2_prefactor_over_the_top_at_300_°C_per_s": "4.4e+10", "log10_rate_constant_per_s": {"rev-vdW-DF2": [5.9, 6.7, 7.2], "r²SCAN+rVV10": [7.6, 8.0, 8.4], "optB88-vdW": [5.8, 6.6, 7.2], "RPBE": [2.0, 3.5, 4.5], "range": [5.6, 4.5, 3.9], "range_without_RPBE": [1.8, 1.4, 1.2]}}}, "in_rev-vdW-DF2": {"apart": {"RuO3(OH)*": "Ru to 2 Al and 2 Ru; O to 2 Al and 1 Ru (×3)", "H*": "H to 2 Ru", "RuO3*": "Ru to 2 Al and 2 Ru; O to 2 Al and 1 Ru (×2)", "H2O*": "O to 1 Ru"}, "along_the_path": {"before": {"eV_against_the_top_on_the_structures_mesh": -0.46, "parting_Ru1–O2_Å": 1.88, "forming_O2–H7_Å": 2.75, "bonded": "Ru to 1 Al and 2 Ru; O to 1 Al and 1 Ru (×2); O to 1 Al and 2 Ru; H to 1 Al and 1 Ru"}, "top": {"eV_against_the_top_on_the_structures_mesh": 0.0, "parting_Ru1–O2_Å": 2.02, "forming_O2–H7_Å": 1.49, "bonded": "Ru to 1 Al and 2 Ru; O to 1 Al and 1 Ru (×2); O to 1 Al and 2 Ru; H to 1 Ru"}, "after": {"eV_against_the_top_on_the_structures_mesh": -0.78, "parting_Ru1–O2_Å": 2.17, "forming_O2–H7_Å": 0.98, "bonded": "Ru to 1 Al and 2 Ru; O to 1 Al and 1 Ru (×2); O to 1 Al and 2 Ru"}}, "at_the_top": {"bonds_to_the_slab_Å": {"Ru1–Al(s)": [2.37], "Ru1–Ru(s)": [2.6, 2.61], "O4–Al(s)": [1.85], "O4–Ru(s)": [2.05], "O5–Al(s)": [1.85], "O5–Ru(s)": [2.13, 2.17], "O6–Al(s)": [1.85], "O6–Ru(s)": [2.09], "H7–Ru(s)": [1.79]}, "own_bonds_Å": {"Ru1–O2": 2.02, "O2–H3": 0.98, "Ru1–O4": 2.05, "Ru1–O5": 2.08, "Ru1–O6": 2.03}, "bader_charge_e": -3.03, "bader_charges_e": {"Ru1": 0.82, "O2": -0.97, "H3": 0.53, "O4": -1.16, "O5": -1.15, "O6": -1.15, "H7": 0.05}, "work_function_eV": {"clean": 4.91, "with_it": 5.19}, "d_band_centre_of_the_bonded_atoms_when_clean_eV": -0.83, "largest_move_of_a_slab_atom_Å": 0.36, "wavenumbers_cm-1": "951i 129 134 154 207 267 299 324 330 416 419 434 445 467 475 479 518 785 813 1050 3572", "structure_Å": "Ru1 0.00 0.00 1.83; O2 1.29 -1.19 2.83; H3 2.20 -0.84 2.82; O4 1.16 1.68 1.59; O5 -1.59 1.15 1.15; O6 -1.20 -1.62 1.58; H7 1.28 -2.01 1.59; Al(s) -0.74 0.49 -0.37; Ru(s) 1.87 0.47 0.09; Ru(s) 0.25 -1.96 0.12; Al(s) 0.94 2.94 0.25; Ru(s) -1.66 2.96 0.02; Ru(s) -3.36 0.58 0.02; Al(s) -2.44 -1.85 0.23"}}, "run_times": ["a search for a fragment's poses with the learned potential PET-MAD (70 atoms): 501 s on 16 vCPUs (AMD EPYC).", "a search for a step's saddles with the learned potential PET-MAD (71 atoms): 3,213 s on 16 vCPUs (AMD EPYC).", "rev-vdW-DF2 search for a saddle and its ends in our DFT code, with the learned potential PET-MAD choosing the steps (71 atoms): 487 s on 16 vCPUs (AMD EPYC).", "rev-vdW-DF2 relaxation of a slab in our DFT code (64 atoms): 22 s on 16 vCPUs (AMD EPYC).", "rev-vdW-DF2 single point on a slab in our DFT code, with a search for lower electronic states, 3 runs (64 to 71 atoms): 40 to 566 s each on 16 vCPUs (AMD EPYC, Intel Xeon).", "r²SCAN+rVV10 single point on a slab in our DFT code, with a search for lower electronic states, 2 runs (64 to 71 atoms): 60 to 107 s each on 16 vCPUs (AMD EPYC).", "optB88-vdW single point on a slab in our DFT code, with a search for lower electronic states, 2 runs (64 to 71 atoms): 36 to 61 s each on 16 vCPUs (AMD EPYC, Intel Xeon).", "RPBE single point on a slab in our DFT code, with a search for lower electronic states, 2 runs (64 to 71 atoms): 22 to 37 s each on 16 vCPUs (Intel Xeon).", "searches for saddles and their ends with a learned potential, and not DFT (71 atoms): 9 s on one shared H100.", "rev-vdW-DF2 force constants of an adsorbate by finite differences in our DFT code, 2 runs (71 atoms): 252 to 259 s each on 16 vCPUs (AMD EPYC, Intel Xeon)."]}